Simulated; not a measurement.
{"formula": "Nd2ONCl", "space_group": "P3m1", "property": "refractive index and optical absorption", "method": {"name": "r²SCAN by independent particles, moved to HSE06's gap, without excitons, local fields, phonons or spin–orbit coupling", "program": "our DFT code", "known_error": "We have no test with 4f electrons held in the core, and in our tests on 54 other crystals with direct gaps over 1.2 eV, it missed the refractive index measured below the gap by 3% on average."}, "notes": ["The 4f electrons of Nd are held in the core, so every transition from or to them is missing, and the real crystal can absorb light below these onsets.", "The onsets share the error of HSE06's gap. In our tests on six semiconductors with 4f electrons in the core, HSE06's gap was narrower than the measured one, mostly an edge of absorption, by 0.35 eV on average and by up to 0.6.", "The remaining notes are on the crystal's structure and ground state.", "Nd is calculated as trivalent, with its 4f electrons held in the core, so their moment and levels are left out. Its PAW file is pslibrary's, regenerated with an added f projector that was set by agreement with VASP.", "The gap in r²SCAN is usually too narrow, but the 4f levels that are left out, above all Pr's and Tb's, can really lie inside a wide gap, and make the real one narrower still."], "structure": {"cell": {"a": 4.006, "c": 7.144}, "sites": [["Nd", "1a", 0, 0, 0], ["Nd", "1b", "1/3", "2/3", 0.3901], ["O", "1a", 0, 0, 0.3428], ["N", "1b", "1/3", "2/3", 0.0707], ["Cl", "1c", "2/3", "1/3", 0.6857]], "relaxed_in": "r²SCAN", "starting_structure": "a calculated one from the Alexandria database"}, "values": {"refractive_index_at_long_wavelengths": 2.16, "electronic_permittivity": 4.66, "refractive_index_at_589_nm": 2.23, "refractive_index_at_589_nm_by_polarisation": {"across c": 2.24, "along c": 2.21}, "birefringence_at_long_wavelengths": 0.025, "birefringence_at_589_nm": 0.032, "abbe_number": 22, "onset_of_direct_absorption_at_1_per_μm_eV": 3.71, "onset_above_band_gap_eV": 0.23, "onset_of_direct_absorption_at_10_per_μm_eV": 4.2, "direct_absorption_at_589_nm_per_μm": 0, "efficiency_of_an_ideal_solar_cell_0.5_μm_thick_by_direct_absorption_percent": 0.6}, "ground_state": {"method": "r²SCAN", "program": "our DFT code", "energy_above_hull_meV_per_atom": 0, "magnetic_order_without_4f_moments": "none"}, "notes_on_the_results": {"notes": ["Every transition is moved up by 0.71 eV, which makes the least direct gap 3.56 eV, as in HSE06. The band gap in HSE06 is 3.49 eV, and without phonons nothing is absorbed between the two.", "The transition across r²SCAN's least direct gap, at K, is weak: its Kane energy 2|p|²/m is 0.05 eV, as a mean over polarisations (0.00 across c and 0.14 along c). The first transition at that point whose mean Kane energy is 1 eV or more lies 0.49 eV higher.", "The polarisations' onsets lie close together: their spread, from where one reaches 1 per μm to where all do, is 0.03 eV.", "Up to 11 eV, the mean ε₂, smoothed by 0.1 eV, has peaks of 6.4 at 6.0 eV, 7.3 at 8.5 eV, 6.8 at 9.2 eV and 5.6 at 10.3 eV."]}, "run_times": {"this_property": ["Our DFT code, HSE06 single point with band energies (5 atoms, 144 k-points, bands at 1 k-point): 29 s on 16 vCPUs (Intel Xeon).", "Our DFT code, r²SCAN single point with independent-particle optics, 2 runs (5 atoms, 196 k-points): 13 s (1 k-point for the optics, 20 empty bands) and 2.2 min (30 empty bands, k·p interpolation between the k-points) on 4 vCPUs (Intel Xeon).", "Together these used 18 vCPU-minutes."]}}